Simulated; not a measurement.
{"formula": "CeNi2Sn2", "space_group": "P4/nmm", "property": "altermagnetism and spin splitting", "method": {"name": "r²SCAN", "program": "dft", "known_error": "Its classing of a given order agreed with a second analysis for all 137 antiferromagnets in our tests, so it is as sure as the calculated order and structure."}, "notes": ["The values leave out spin–orbit coupling.", "The remaining notes are on the crystal's structure and ground state.", "r²SCAN leaves the 4f electron of trivalent Ce at the Fermi level, which can make an insulator a metal. A partly filled 4f shell has several states in r²SCAN, and a calculation can end in one that is up to 0.1 eV per atom above the lowest.", "r²SCAN can give a metal moments that are too large, or that the real one lacks, and can choose the wrong order."], "structure": {"origin_choice": 2, "cell": {"a": 4.446, "c": 10.051}, "sites": [["Ce", "2c", 0.25, 0.25, 0.239], ["Ni", "2a", 0.75, 0.25, 0], ["Ni", "2c", 0.25, 0.25, 0.6267], ["Sn", "2b", 0.75, 0.25, 0.5], ["Sn", "2c", 0.25, 0.25, 0.8756]], "relaxed_in": "r²SCAN", "starting_structure": "a calculated one from the Materials Project"}, "values": {"is_altermagnet": false, "largest_spin_moment_within_a_sphere_μB": 0.96}, "ground_state": {"method": "r²SCAN", "program": "dft", "energy_above_hull_meV_per_atom": 0, "magnetic_order": "antiferromagnetic"}, "notes_on_the_results": {"notes": ["In the calculated order, spins are opposed in all of the Ce–Ce pairs at 4.45 Å and in half at 5.74 Å. The real crystal's pattern can be another.", "It isn't an altermagnet, since a translation takes one spin's atoms to the other's, which makes the two spins' bands the same at every k-point. None of the orders that were searched is one."]}}